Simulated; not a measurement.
{"formula": "CaLaAu4", "space_group": "I-4m2", "property": "Mössbauer parameters", "of": {"nucleus": "197Au"}, "method": {"name": "r²SCAN", "program": "dft", "known_error": "Those of linear gold(I) were 11 to 38% too small, and those of square-planar gold(III) up to 1.9 mm/s off, most of all where the measured one is near zero."}, "notes": ["Spin–orbit coupling is left out, which can move the gradients at and beside Au. In our tests it moved some heavy elements' by next to nothing, and Bi's in Bi₂Se₃ by over half.", "Where the asymmetry is near 1, the signs and Vzz's axis say little.", "The line was fitted to shifts from −1.47 to +2.45 mm/s, so one outside that range may be further off."], "values": {"sites": {"Au1": {"isomer_shift_mm_per_s": null, "quadrupole_splitting_mm_per_s": -3.5, "Vzz_1e21_V_per_m2": -29.4, "asymmetry": 0.87, "Vzz_axis": "along c (towards a neighbouring Au)"}, "Au2": {"isomer_shift_mm_per_s": null, "quadrupole_splitting_mm_per_s": 3.26, "Vzz_1e21_V_per_m2": 28.2, "asymmetry": 0.74, "Vzz_axis": "at right angles to c"}}}, "structure": {"cell": {"a": 4.036, "c": 18.142}, "sites": [["Ca", "2a", 0, 0, 0], ["La", "2c", 0, 0.5, 0.25], ["Au", "4e", 0, 0, 0.4263], ["Au", "4f", 0, 0.5, 0.6731]], "relaxed_in": "r²SCAN", "starting_structure": "a calculated one from the Alexandria database"}, "ground_state": {"method": "r²SCAN", "program": "dft", "energy_above_hull_meV_per_atom": 58, "magnetic_order": "none"}, "notes_on_the_results": {"notes": ["The parameters are for atoms at rest. Velocities are for the γ ray of 77.3 keV. The splitting has the sign of eQVzz, for the ground level's tabulated quadrupole moment Q of +547 mb (Stone, IAEA, INDC(NDS)-0833, 2021). A site's number counts its element's sites in the structure's order.", "At Au1 the isomer shift comes out as +4.72 mm/s.", "At Au2 the isomer shift comes out as +5.62 mm/s.", "By Löwdin's projections in the DFT code, Au1's d orbitals hold 9.73 electrons, and dxy + dx²−y² − (dxz + dyz)/2 − dz² is +0.03, with z along the axis of Vzz; Au2's d orbitals hold 9.65 electrons, and dxy + dx²−y² − (dxz + dyz)/2 − dz² is 0.00, with z along the axis of Vzz. These counts move charge from anions to cations, so they compare only between sites with like neighbours, and to about 0.03 electron. A positive imbalance makes Vzz more positive, but uneven p orbitals, which aren't counted, often outweigh it.", "The isomer shift is against a source in Pt, from the density at the nucleus by a straight line that is fitted to the measured shifts of 12 sites. It misses those by nearly a fifth of their range, so the shift isn't given as a value.", "The remaining notes are on the crystal's structure and ground state.", "The crystal lies 58 meV per atom above another structure of this formula, one from OQMD in space group Imm2."]}, "run_times": {"this_property": ["r²SCAN single point with electric field gradients (6 atoms, 2,700 k-points): 1.9 min on 4 vCPUs (Intel Xeon).", "r²SCAN single point with electric field gradients on a coarser k-mesh as a check (6 atoms, 1,600 k-points): 58 s on 4 vCPUs (Intel Xeon).", "r²SCAN single point (6 atoms, 576 k-points): 32 s on 4 vCPUs (Intel Xeon).", "Together these used 14 vCPU-minutes."]}}